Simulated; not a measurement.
{"formula": "TlHCO2", "space_group": "Pnna", "property": "Seebeck coefficient against doping and temperature", "of": {"carriers": "electrons"}, "method": {"name": "Boltzmann equation at a constant relaxation time, on r²SCAN's bands with spin–orbit coupling", "program": "The DFT code and BoltzTraP2 26.3.1", "known_error": "In our only tests with gaps over 1 eV in r²SCAN, on three oxides and TiCoSb, whose gaps reach 2.2 eV, it fell short of all 14 measured coefficients, typically by a third."}, "notes": ["BoltzTraP2 interpolated the bands from 174 k-points that symmetry leaves distinct, and misses further points near the edges by about 1 meV.", "Each mass is that of one parabolic band with as many electrons and the same conductivity or Seebeck coefficient.", "The values without an axis are for grains of all orientations side by side.", "While one sign of carrier conducts, the coefficient depends on how the relaxation time changes with energy, and not on its length. The second set of values has scattering in proportion to the density of states, which in doped crystals missed measurements by more, nearly always falling short, and sometimes had the wrong sign.", "Doping only moves the Fermi level in the static crystal's bands, which is crude at 10²¹ per cm³. Phonon drag and polarons are left out, and whether the crystal can be so doped or so heated isn't calculated.", "The remaining notes are on the crystal's structure and ground state.", "The gap in r²SCAN is typically 20 to 30% too narrow, by our tests.", "With spin–orbit coupling a gap in r²SCAN is usually too narrow, so it needn't be nearer the real one than the gap without."], "structure": {"cell": {"a": 6.759, "b": 7.926, "c": 5.814}, "sites": [["Tl", "4c", 0.25, 0, 0.2364], ["H", "4d", 0.6659, 0.25, 0.25], ["C", "4d", 0.8296, 0.25, 0.25], ["O", "8e", 0.0842, 0.6702, 0.592]], "relaxed_in": "r²SCAN", "starting_structure": "a calculated one from the Materials Project"}, "values": {"net_doping_per_cm3": [1e+18, 1e+19, 1e+20, 1e+21], "seebeck_coefficient_microvolt_per_K": {"300 K": [-484, -291, -136, -49], "600 K": [-618, -422, -239, -98], "900 K": [-693, -496, -303, -137]}, "seebeck_coefficient_with_scattering_by_density_of_states_microvolt_per_K": {"300 K": [-409, -217, -52, -14], "600 K": [-516, -319, -134, -24], "900 K": [-588, -391, -199, -51]}, "seebeck_coefficient_by_axis_microvolt_per_K": {"a": {"300 K": [-490, -297, -144, -46], "600 K": [-622, -425, -240, -85], "900 K": [-686, -488, -294, -118]}, "b": {"300 K": [-470, -276, -108, -57], "600 K": [-597, -401, -222, -154], "900 K": [-716, -519, -333, -205]}, "c": {"300 K": [-484, -292, -147, -54], "600 K": [-630, -434, -251, -90], "900 K": [-692, -494, -300, -118]}}, "conductivity_over_relaxation_time_1e18_per_ohm_m_s": {"300 K": [0.031, 0.31, 2.7, 16], "600 K": [0.023, 0.23, 2.1, 14], "900 K": [0.017, 0.17, 1.6, 13]}, "conductivity_over_relaxation_time_by_axis_1e18_per_ohm_m_s": {"a": {"300 K": [0.053, 0.52, 4.7, 31], "600 K": [0.04, 0.4, 3.7, 26], "900 K": [0.03, 0.3, 2.8, 21]}, "b": {"300 K": [0.023, 0.23, 1.8, 5.7], "600 K": [0.014, 0.14, 1.2, 7.3], "900 K": [0.01, 0.1, 0.99, 8.3]}, "c": {"300 K": [0.018, 0.18, 1.6, 13], "600 K": [0.014, 0.14, 1.3, 10], "900 K": [0.011, 0.11, 1.1, 8.3]}}, "fermi_level_above_the_conduction_band_bottom_eV": {"300 K": [-0.08, -0.02, 0.07, 0.21], "600 K": [-0.23, -0.11, 0.02, 0.19], "900 K": [-0.42, -0.24, -0.06, 0.16]}, "conductivity_mass_in_electron_masses": {"300 K": [0.9, 0.91, 1.1, 1.7], "600 K": [1.2, 1.3, 1.4, 1.9], "900 K": [1.7, 1.7, 1.7, 2.2]}, "seebeck_mass_in_electron_masses": {"300 K": [0.93, 0.95, 1.2, 1.7], "600 K": [1.3, 1.3, 1.4, 1.8], "900 K": [1.6, 1.6, 1.6, 1.8]}, "highest_power_factor_over_relaxation_time_1e10_W_per_m_K2_s": {"300 K": 6.4, "600 K": 16, "900 K": 24}, "doping_at_that_power_factor_per_cm3": {"300 K": 4e+20, "600 K": 4e+20, "900 K": 7e+20}, "seebeck_coefficient_at_that_power_factor_microvolt_per_K": {"300 K": -91, "600 K": -143, "900 K": -159}, "with_a_coefficient_of_at_least_100_microvolt_per_K": {"highest_power_factor_over_relaxation_time_1e10_W_per_m_K2_s": {"300 K": 6.2}, "doping_at_that_power_factor_per_cm3": {"300 K": 3e+20}, "seebeck_coefficient_at_that_power_factor_microvolt_per_K": {"300 K": -101}}, "gap_of_these_bands_eV": 3.45}, "ground_state": {"method": "r²SCAN", "program": "dft", "energy_above_hull_meV_per_atom": 106, "magnetic_order": "none"}, "notes_on_the_results": {"notes": ["The bands have a gap of 3.45 eV, against a gap of 3.71 eV without spin–orbit coupling.", "Within 0.3 eV of their bottom, the conduction bands have minima at Γ (one valley) and at Γ (one valley, 0.28 eV higher).", "The highest power factor is sought among the dopings of 10¹⁷ to 10²¹ per cm³ that give the coefficient the carriers' own sign, and leave the Fermi level within 0.5 eV of the gap. At 300 K its coefficient is under 100 μV/K in size, so the carriers' own conduction of heat would leave a poor thermoelectric.", "The remaining notes are on the crystal's structure and ground state.", "The crystal's relaxation began in space group Pna2_1 with 20 atoms in the primitive cell, and ended within 0.03 Å of the higher symmetry of space group Pnna."]}, "run_times": {"this_property": ["r²SCAN+SOC single point with band energies, 3 runs (20 atoms, 36 k-points): from 34 s (bands at 30 k-points) to 93 s (bands at 67 k-points) on 16 vCPUs, summing to 2.7 min.", "BoltzTraP2, band interpolation and Boltzmann transport (20 atoms, 12 bands, 174 irreducible k-points): 4 s on 4 vCPUs (AMD EPYC).", "BoltzTraP2, band interpolation and search for valleys (20 atoms, 12 bands, 174 irreducible k-points): 2 s on 4 vCPUs (AMD EPYC).", "Together these used 43 vCPU-minutes."]}}